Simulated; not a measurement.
{"formula": "LiCa3Bi2H", "space_group": "Pnma", "property": "Bader charges", "method": {"name": "r²SCAN+rVV10, with Bader's analysis of the density", "program": "our DFT code", "known_error": "In our tests on over 100 crystals, our DFT code's and VASP's mean charges of an element differed by 0.01 e in the median, and by about 0.3 e at most, in perchlorates, where our DFT code's match a calculation with all the electrons."}, "notes": ["Sites are numbered by element in the order of the structure's list, and are given only where an element's atoms differ by 0.05 e or more.", "A Bader charge is not an oxidation state: in a salt it's usually smaller, and in an alloy it also counts how the atoms share the space.", "Our own script averages the atoms' charges, and gives any maximum of the density on a bond between two like atoms of a non-metal or metalloid to those atoms.", "The values leave out spin–orbit coupling.", "The remaining notes are on the crystal's structure and ground state.", "Without spin–orbit coupling, the gap in r²SCAN+rVV10 of a compound of Pb, Bi or Po can be far wider than the real one, as it is in PbTe and Bi₂Te₃.", "With spin–orbit coupling a gap in r²SCAN+rVV10 is usually too narrow, so it needn't be nearer the real one than the gap without."], "values": {"mean_charges_e": {"Li": 0.84, "Ca": 1.4, "Bi": -2.11, "H": -0.83}, "charges_of_unlike_sites_e": {"Bi1": -2.07, "Bi2": -2.15}, "mean_basin_volumes_Å3": {"Li": 3.7, "Ca": 15.5, "Bi": 55.1, "H": 13.3}}, "structure": {"cell": {"a": 12.224, "b": 4.594, "c": 12.385}, "sites": [["Li", "4c", 0.1318, 0.25, 0.1374], ["Ca", "4c", 0.0593, 0.25, 0.375], ["Ca", "4c", 0.2216, 0.25, 0.7136], ["Ca", "4c", 0.3595, 0.25, 0.4363], ["Bi", "4c", 0.3171, 0.25, 0.012], ["Bi", "4c", 0.4868, 0.25, 0.6769], ["H", "4c", 0.2309, 0.25, 0.2803]], "relaxed_in": "r²SCAN+rVV10", "starting_structure": "a guess, made by putting other elements into another crystal's structure, and relaxing or resizing it with learned potentials"}, "ground_state": {"method": "r²SCAN+rVV10", "program": "our DFT code", "energy_above_hull_meV_per_atom": 0, "magnetic_order": "none"}, "run_times": {"this_property": ["Our DFT code, r²SCAN+rVV10 single point with Bader charges (28 atoms, 72 k-points): 24 s on 16 vCPUs (Intel Xeon)."]}}